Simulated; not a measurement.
{"formula": "MnNiP2", "space_group": "Pmn2_1", "property": "plasma frequency and Fermi velocity", "method": {"name": "r²SCAN", "program": "The DFT code and BoltzTraP2 26.3.1", "known_error": "In our tests on 28 metals, its plasma frequencies missed the measured ones by 13% in the median and were mostly too high, most of all in the magnets Fe and FeSn, at 1.7 and 2.6 times the measured."}, "notes": ["BoltzTraP2 interpolated the bands from 548 irreducible k-points. The sums over the Fermi surface are at 300 K, without spin–orbit coupling. The plasma frequency is Drude's, unscreened. All electrons are taken to have one mean free path λ, which isn't calculated. Correlations that make electrons heavier are left out.", "These are the figures of the magnetic order that is given, and can change much with that order.", "The remaining notes are on the crystal's structure and ground state.", "r²SCAN can give a metal moments that are too large, or that the real one lacks, and can choose the wrong order."], "structure": {"cell": {"a": 3.27, "b": 5.165, "c": 5.796}, "sites": [["Mn", "2a", 0, 0.2445, 0], ["Ni", "2a", 0, 0.7439, 0.0943], ["P", "2a", 0, 0.0519, 0.3728], ["P", "2a", 0, 0.5496, 0.7196]], "relaxed_in": "r²SCAN", "starting_structure": "a calculated one from the Open Quantum Materials Database"}, "values": {"plasma_frequency_eV": 2.87, "rms_fermi_velocity_1e5_m_per_s": 2.84, "resistivity_times_mean_free_path_1e-16_ohm_m2": 17.9, "lowest_plasma_frequency_eV": 2.38, "highest_plasma_frequency_eV": 3.41, "resistivity_times_mean_free_path_along_best_axis_1e-16_ohm_m2": 13.9, "resistivity_times_mean_free_path_along_worst_axis_1e-16_ohm_m2": 24.1}, "ground_state": {"method": "r²SCAN", "program": "dft", "energy_above_hull_meV_per_atom": 50, "magnetic_order": "antiferromagnetic"}, "notes_on_the_results": {"notes": ["The plasma frequency is 3.41 eV along a, 2.73 along c and 2.38 along b, with a root mean square of 2.87. On their own k-mesh, these sums have 0.48 states per eV and atom at the Fermi level.", "The resistivity times λ is 13.9 × 10⁻¹⁶ Ω m² along a, 18.6 along c and 24.1 along b, with a harmonic mean of 17.9."]}, "run_times": {"this_property": ["r²SCAN single point with band energies, 3 runs (8 atoms, 924 k-points, spin-polarised): from 18 s (bands at 215 k-points) to 36 s (bands at 320 k-points) on 16 vCPUs, summing to 75 s.", "BoltzTraP2, band interpolation and Boltzmann transport, 2 runs (8 atoms, 8 bands): 4 s (215 irreducible k-points) and 6 s (548 irreducible k-points) on 4 vCPUs.", "Together these used 21 vCPU-minutes."]}}